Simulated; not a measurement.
{"formula": "La2Pd4CuAs3", "space_group": "P-4m2", "property": "relaxed structure and formation energy", "method": {"name": "r²SCAN", "program": "dft", "known_error": "On compounds other than oxides and halides in our tests, it missed measured formation enthalpies by 0.06 eV per atom and volumes by 1.6% on average. Its competing phases and elements may have used any of our builds. Put on one zero, their energies agreed within 0.13 meV per atom in nine of ten, but about one magnetic run in fifty ended in another state."}, "notes": ["A learned potential took the relaxation's first steps, and DFT finished it. No distortion of lower symmetry was looked for, except any that an order of spins or orbitals brings, so the crystal may be unstable against one.", "The hull is built from a list of measured and predicted phases of these elements, in the same method. Most of those were relaxed by a learned potential and then loosely by DFT, which in a few left the potential's cell as it was.", "In our tests the cohesive energies of 22 transition metals missed by 0.4 eV per atom on average, and a compound carries its elements' errors in proportion.", "The states at the Fermi level are averaged over about 0.1 eV.", "A label such as Pd1 counts that element's sites, in the structure's order.", "Our list of phases has no other structure of this formula, so none was compared."], "structure": {"cell": {"a": 4.375, "c": 10.013}, "sites": [["La", "2g", 0, 0.5, 0.2481], ["Pd", "1a", 0, 0, 0], ["Pd", "1b", 0.5, 0.5, 0], ["Pd", "2g", 0, 0.5, 0.6176], ["Cu", "1c", 0.5, 0.5, 0.5], ["As", "1d", 0, 0, 0.5], ["As", "2g", 0, 0.5, 0.8637]], "relaxed_in": "r²SCAN", "before_relaxation": {"source": "a calculated one from the Alexandria database", "space_group": "P-4m2", "cell": {"a": 4.397, "c": 10.096}, "sites": [["La", "2g", 0, 0.5, 0.2487], ["Pd", "1a", 0, 0, 0], ["Pd", "1b", 0.5, 0.5, 0], ["Pd", "2g", 0, 0.5, 0.6194], ["Cu", "1c", 0.5, 0.5, 0.5], ["As", "1d", 0, 0, 0.5], ["As", "2g", 0, 0.5, 0.864]]}}, "values": {"formation_energy_eV_per_atom": -0.934, "energy_above_hull_meV_per_atom": 40, "cohesive_energy_eV_per_atom": 4.61, "band_gap_eV": 0.0, "states_at_fermi_level_per_eV_per_atom": 0.36, "unenhanced_sommerfeld_coefficient_mJ_per_K2_per_mol_of_atoms": 0.84, "density_g_per_cm3": 8.59, "volume_Å3_per_atom": 19.16, "magnetic_order": "none", "dimensions_of_bonding": 3, "is_polar": false, "nearest_neighbours_Å": {"Pd–As": 2.46, "Pd–Cu": 2.48, "La–As": 3.29}, "neighbours": {"La": "6 As (4 at 3.29 and 2 at 3.34 Å), 8 Pd (4 at 3.31 and 4 at 3.37 Å) and 2 Cu at 3.34 Å [LaAs₆ trigonal prism; 1 more As at 3.85 Å]", "Pd1 and Pd2": "4 As at 2.58 Å, 4 Pd at 3.09 Å and 4 La at 3.31 Å [PdAs₄ tetrahedron, angles 106 to 116°]", "Pd3": "3 As (1 at 2.46 and 2 at 2.48 Å), 2 Cu at 2.48 Å and 4 La at 3.37 Å", "Cu": "4 Pd at 2.48 Å and 4 La at 3.34 Å", "As1": "4 Pd at 2.48 Å and 4 La at 3.34 Å [distorted AsPd₄La₄ triangular dodecahedron]", "As2": "5 Pd (1 at 2.46 and 4 at 2.58 Å) and 4 La at 3.29 Å"}, "lowest_mixture_of_other_formulas": [{"formula": "LaPd3As2", "space_group": "C2/m", "share_of_atoms": 0.6, "formation_energy_eV_per_atom": -0.926, "structure_is_by_analogy": true}, {"formula": "LaPdAs", "space_group": "P6_3/mmc", "share_of_atoms": 0.3, "formation_energy_eV_per_atom": -1.398, "structure_is_from": "the Materials Project"}, {"formula": "Cu", "share_of_atoms": 0.1}], "energy_above_that_mixture_meV_per_atom": 40}, "notes_on_the_results": {"notes": ["Through its 6 As, La shares faces with 2 La, edges with 2 La and 9 Pd, and corners with 8 La (La–As–La 125 to 140°) and 10 Pd. Through their 4 As, Pd1 and Pd2 each share edges with 4 La and 4 Pd, and corners with 8 La and 8 Pd (Pd–As–Pd 116 to 122°). Through its 3 As, Pd3 shares edges with 5 La, and corners with 2 La and 10 Pd (Pd–As–Pd 103 to 123°). That count leaves out Cu.", "The formation energy is relative to double hcp La, fcc Pd (ferromagnetic in r²SCAN, unlike the real metal; the moments lower that metal by about 10 meV per Pd atom), fcc Cu and black As (not its usual form).", "No lower state came from starting with parallel spins."]}, "run_times": {"relaxation_and_ground_state": ["The learned potential PET-MAD, first guess at the structure, which DFT may not use (10 atoms): 9 s on 4 vCPUs (AMD EPYC).", "r²SCAN single point, 5 runs (10 atoms): from 16 s (192 k-points, light settings) to 27 s (192 k-points, spin-polarised, light settings) on 4 vCPUs (AMD EPYC), summing to 1.7 min.", "r²SCAN relaxation (10 atoms, 196 k-points, 5 steps): 25 s on 4 vCPUs (AMD EPYC).", "r²SCAN relaxation (10 atoms, 486 k-points, 4 steps): 17 s on 16 vCPUs (AMD EPYC).", "r²SCAN single point with band energies (10 atoms, 256 k-points, bands at 126 k-points): 17 s on 16 vCPUs (AMD EPYC).", "Together these used 18 vCPU-minutes."]}}